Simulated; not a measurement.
{"material": "amorphous InGaZnO₄", "defect": "interstitial F", "method": "These results are calculated by density functional theory, in the hybrid HSE06 unless a key names another functional. The film is modelled by 6 periodic cells, with no surface, which were chosen from 8 for a low energy and a wide gap. First the learned potential PET-MAD-S 1.6 quenched them from the melt at about 60 K/ps, with springs to keep hot anions from pairing. r²SCAN then aged each by keeping whichever of over 100 local disturbances lowered it, and r²SCAN+rVV10 relaxed it to zero stress. Plain r²SCAN then relaxed its atoms once more. Each site is a random hollow of a cell. The film only relaxes about the defect, and isn't melted or annealed with it, so an impurity that was there during growth may be bonded otherwise. The search can move the defect by a bond or more, and to another place at each charge. Our plane-wave PAW DFT code relaxed each charge at fixed volume and spin, first in r²SCAN (500 eV) from distorted starts and from the neighbouring charges' structures, and then in HSE06 (450 eV) from the best of those, at the k-point (¼, ¼, ¼), with Γ too for the band edges. Spin–orbit coupling and zero-point motion are left out. Charged cells have Kumagai and Oba's correction, and vertical levels that of Gake et al., both in our own code, with the film's dielectric constants from perturbation theory in r²SCAN, at Γ in one to three of its cells.", "known_error": "In our tests, mostly on vacancies, H and main-group guests in oxides and nitrides, a site's thermodynamic level in HSE06 moved by 0.05 eV in VASP at the same structures (root mean square), by 0.2 in a cell four times as large, and by 0.2 with 60% more starts, which moved a mean of six sites by 0.1. Most hardly moved, and a few by 1 eV or more. Those starts moved HSE06's vertical levels by 0.4 eV, and formation energies in both HSE06 and r²SCAN by 0.2, apart from two sites in Si₃N₄. Where we compared them, HSE06's gaps of such cells lay from about 1.5 eV under measured ones (SiO₂ and AlN) to about 1 over (Nb₂O₅), so whether a level near an edge is in a real film's gap isn't settled.", "check_against_measurements": "In HSE06, eleven vertical levels in amorphous oxides were 0.9 eV from measured absorption, photoemission and detrapping energies (root mean square), which misses our bar of 0.6, though an absorption also has the attraction that these leave out. The error in a change was 1.2 eV, against 2.1 for predicting none. HSE06's thermodynamic levels in two silicate glasses failed against redox potentials in melts: under 80% of pairs were in order, and changes were worse than predicting none. A melt compensates each charge and these cells don't, and the errors follow the defect's charge, by about 1 eV for each unit.", "definitions": "A level is the Fermi level at which two relaxed charges are equal in energy, whatever barrier lies between them. A vertical level keeps the atoms of its first charge, and has no attraction between electron and hole. Each method's edges are its own highest filled and lowest empty levels of the same cell with nothing added. They can be tail states, and they and the film's own traps can lie on the miscoordinated atoms that a fast quench leaves. U is the level at which a charge gains an electron less that at which it loses one. It is given only at sites where every carrier is on or beside the defect, so its mean needn't be the difference of the mean levels. A carrier counts as spread if under about half of it lies in a sphere of 15 atoms' volume. So small a cell can't hold a shallow, hydrogen-like state. A state with no unpaired electron is spin-restricted. Each method has its own state of each charge, which is the lowest that it found, except that one with a spread carrier has to be 0.7 eV lower to count, and one with a carrier trapped elsewhere 0.5 eV. Charges that weren't tried can be lower, as the film itself can trap further carriers. A bond is any contact within 0.45 Å of the covalent radii's sum that no third atom bridges at over 80°. Formation energies have the Fermi level at the method's own valence edge, and exchange atoms with F₂ molecules. They leave out what the glass itself gained, where undoing the defect shows a gain. An atom's spin or share is that in its Voronoi cell.", "charges_tried": ["0", "−1"], "site": "6 of 6", "place_angstrom": [10.14, 9.51, 0.92], "the_host_cells_atoms_by_number_of_bonds_in_r2scan": {"Ga": {"4": 10, "5": 4, "6": 1}, "In": {"5": 8, "6": 7}, "O": {"3": 29, "4": 31}, "Zn": {"3": 1, "4": 10, "5": 4}}, "structure_before_relaxing_made_from_the_r2scan_host": {"lattice_angstrom": [[10.852, 0.009, 0.116], [0.005, 11.096, 0.023], [0.115, 0.02, 10.898]], "positions_angstrom": {"Ga1": [1.98, 8.16, 0.97], "Ga2": [5.51, 4.21, 3.62], "Ga3": [10.78, 1.68, 2.45], "Ga4": [3.16, 4.22, 8.77], "Ga5": [2.85, 0.72, 4.8], "Ga6": [7.01, 8.14, 6.9], "Ga7": [9.15, 3.21, 10.74], "Ga8": [-0.01, 5.17, 2.72], "Ga9": [3.76, 7.09, 9.47], "Ga10": [5.55, 5.18, 7.57], "Ga11": [4.86, 7.73, 2.02], "Ga12": [4.9, 6.99, 5.09], "Ga13": [1.64, 10.48, 9.37], "Ga14": [3.97, 1.52, 7.95], "Ga15": [0.06, 2.41, 5.04], "In16": [0.74, 5.44, 10.12], "In17": [9.33, 0.13, 10.84], "In18": [3.83, 9.48, 6.91], "In19": [6.89, 8.58, 10.39], "In20": [1.81, 6.89, 6.87], "In21": [9.7, 8.4, 8.48], "In22": [9.42, 7.43, 0.89], "In23": [0.25, 2.29, 8.01], "In24": [10.63, 9.72, 3.07], "In25": [7.03, 9.74, 2.78], "In26": [8.84, 0.07, 5.67], "In27": [7.78, 1.88, 2.81], "In28": [2.65, 11.22, 1.82], "In29": [6.36, 1.34, 10.68], "In30": [6.59, 5.05, 0.94], "O31": [7.24, 0.03, 4.24], "O32": [2.4, 2.44, 8.46], "O33": [6.36, 2.83, 1.26], "O34": [9.89, 6.07, 4.13], "O35": [5.69, 9.21, 1.35], "O36": [6.45, 10.56, 9.72], "O37": [4.61, 5.48, 9.2], "O38": [4.25, 0.77, 0.54], "O39": [7.52, 0.29, 1.38], "O40": [4.84, 8.38, 10.06], "O41": [3.23, 7.75, 5.34], "O42": [2.32, 6.85, 10.66], "O43": [8.4, 1.73, 9.76], "O44": [2.53, 4.11, 10.57], "O45": [-0.14, 0.96, 6.41], "O46": [4.26, 1.05, 6.19], "O47": [8.71, 8.5, 2.8], "O48": [10.74, 3.49, 9.83], "O49": [7.59, 7.55, 8.59], "O50": [2.96, 8.03, 8.11], "O51": [9.97, 6.67, 9.68], "O52": [7.92, 4.44, 10.33], "O53": [2.38, 10.36, 5.8], "O54": [7.41, 1.24, 6.77], "O55": [4.79, 6.08, 1.21], "O56": [9.07, 9.21, 10.45], "O57": [1.63, 5.49, 5.31], "O58": [1.62, 2.02, 1.53], "O59": [10.26, 9.62, 5.09], "O60": [10.41, 0.04, 1.59], "O61": [4.02, 0.57, 3.37], "O62": [1.85, 5.41, 2.53], "O63": [0.33, 8.14, 1.71], "O64": [2.05, 2.44, 4.96], "O65": [2.31, 9.88, 11.06], "O66": [9.35, 2.55, 1.52], "O67": [4.03, 3.65, 2.54], "O68": [5.84, 9.59, 6.77], "O69": [3.09, 8.12, 2.42], "O70": [3.36, 10.88, 8.65], "O71": [6.24, 2.58, 4.07], "O72": [5.53, 6.85, 6.8], "O73": [7.85, 7.39, 5.49], "O74": [10.42, 3.55, 6.54], "O75": [10.58, 7.14, 6.85], "O76": [5.79, 7.75, 3.66], "O77": [4.19, 3.95, 7.16], "O78": [1.3, 11.23, 3.43], "O79": [8.48, 9.68, 7.24], "O80": [10.24, 5.44, 1.14], "O81": [9.61, 1.44, 4.08], "O82": [7.25, 4.56, 7.67], "O83": [7.41, 6.98, 0.69], "O84": [0.5, 0.83, 9.68], "O85": [4.46, 5.23, 4.71], "O86": [0.61, 9.52, 8.22], "O87": [7.01, 5.08, 3.0], "O88": [1.76, 5.32, 8.25], "O89": [5.48, 2.07, 8.86], "O90": [0.21, 3.41, 3.37], "Zn91": [6.93, 10.81, 7.91], "Zn92": [4.45, 10.25, 10.31], "Zn93": [3.23, 5.01, 1.14], "Zn94": [7.74, 6.73, 3.68], "Zn95": [10.51, 5.32, 5.87], "Zn96": [1.59, 2.38, 10.54], "Zn97": [7.19, 2.69, 8.01], "Zn98": [9.67, 7.8, 5.23], "Zn99": [2.2, 3.36, 3.05], "Zn100": [2.99, 4.13, 5.66], "Zn101": [5.96, 1.13, 5.34], "Zn102": [0.63, 10.22, 6.4], "Zn103": [4.82, 1.91, 2.2], "Zn104": [8.26, 5.74, 8.96], "Zn105": [2.43, 6.71, 3.83], "F106": [10.14, 9.51, 0.92]}}, "gap_in_hse06_ev": 2.77, "gap_in_r2scan_ev": 1.54, "levels": [{"charges": "0/−1", "above_valence_edge_in_hse06_ev": 1.01, "below_conduction_edge_in_hse06_ev": 1.76, "above_valence_edge_in_r2scan_ev": 0.17, "notes_on_hse06": ["Here a carrier lies mainly on the film's atoms beyond the defect's first neighbours at charge 0, in a trap that the film has anyway or that the defect made."]}], "states_in_hse06": [{"charge": "0", "unpaired_electrons": 1, "carriers": "some trapped elsewhere in the film", "lowest_of_the_charges_tried_at_fermi_levels": "below 1.01 eV", "formation_energy_in_hse06_ev": -1.12, "formation_energy_in_r2scan_ev": -1.47, "bonds_of_the_added_F": "Ga at 1.94, In at 2.16 Å", "atoms_with_most_spin": [{"atom": "O57", "spin": 0.86, "from_the_added_atom_angstrom": 6.3, "bonds": "Zn at 1.98, Zn at 2.15, In at 2.21 Å"}], "other_minima": [{"uncorrected_energy_over_this_in_hse06_ev": 0.53, "unpaired_electrons": 1}], "unpaired_electrons_tried_in_either_method": [1], "starts": {"HSE06": 3, "r²SCAN": 13}, "largest_force_ev_per_angstrom": 0.017, "relaxed_positions_of_atoms_that_moved_over_0.15_angstrom": {"Ga1": [1.87, 8.29, 0.89], "Ga12": [4.64, 6.8, 5.05], "In18": [3.85, 9.65, 7.08], "In25": [7.23, 9.81, 2.69], "O35": [5.9, 9.15, 1.38], "O41": [2.92, 7.4, 5.2], "O47": [8.91, 8.61, 2.63], "O53": [2.44, 10.19, 5.74], "O56": [8.88, 9.25, 10.36], "O57": [1.58, 5.13, 5.62], "O62": [1.92, 5.47, 2.76], "O63": [0.73, 8.05, 2.38], "O69": [3.25, 8.46, 2.18], "O76": [5.62, 7.5, 3.68], "O77": [4.16, 3.82, 7.32], "O80": [10.36, 5.65, 1.2], "O85": [4.61, 4.94, 4.96], "Zn93": [3.16, 5.13, 1.21], "Zn94": [7.5, 6.55, 3.87], "Zn95": [10.3, 5.31, 5.98], "Zn100": [3.11, 3.88, 5.71], "Zn105": [2.18, 7.33, 3.46], "F106": [11.08, 8.52, 0.01]}}, {"charge": "−1", "unpaired_electrons": 0, "lowest_of_the_charges_tried_at_fermi_levels": "above 1.01 eV", "formation_energy_in_hse06_ev": -0.11, "formation_energy_in_r2scan_ev": -1.29, "correction_included_in_hse06_ev": 0.06, "bonds_of_the_added_F": "Ga at 1.96, In at 2.13 Å", "unpaired_electrons_tried_in_either_method": [0], "starts": {"HSE06": 1, "r²SCAN": 9}, "largest_force_ev_per_angstrom": 0.015, "relaxed_positions_of_atoms_that_moved_over_0.15_angstrom": {"Ga11": [5.02, 7.66, 1.92], "In25": [7.22, 9.71, 2.73], "O35": [5.9, 9.14, 1.33], "O47": [8.95, 8.59, 2.61], "O56": [8.91, 9.23, 10.35], "O63": [0.83, 7.99, 2.59], "O69": [3.32, 8.21, 2.28], "O76": [5.86, 7.57, 3.61], "O80": [10.35, 5.62, 1.19], "O85": [4.6, 5.11, 4.82], "O87": [7.06, 4.9, 2.99], "Zn94": [7.71, 6.44, 3.88], "Zn97": [7.02, 2.73, 7.84], "Zn101": [5.92, 0.98, 5.26], "Zn105": [2.25, 7.09, 3.67], "F106": [11.1, 8.5, 0.2]}}]}